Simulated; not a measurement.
{"formula": "ZrAgZnSn", "space_group": "Pmmm", "property": "plasma frequency and Fermi velocity", "method": {"name": "r²SCAN", "program": "The DFT code and BoltzTraP2 26.3.1", "known_error": "In our tests on 28 metals, its plasma frequencies missed the measured ones by 13% in the median and were mostly too high, most of all in the magnets Fe and FeSn, at 1.7 and 2.6 times the measured."}, "notes": ["BoltzTraP2 interpolated the bands from 432 irreducible k-points. The sums over the Fermi surface are at 300 K, without spin–orbit coupling. The plasma frequency is Drude's, unscreened. All electrons are taken to have one mean free path λ, which isn't calculated. Correlations that make electrons heavier are left out."], "structure": {"cell": {"a": 4.115, "b": 4.227, "c": 4.387}, "sites": [["Zr", "1a", 0, 0, 0], ["Ag", "1g", 0, 0.5, 0.5], ["Zn", "1d", 0.5, 0, 0.5], ["Sn", "1f", 0.5, 0.5, 0]], "relaxed_in": "r²SCAN", "starting_structure": "a calculated one from the Alexandria database"}, "values": {"plasma_frequency_eV": 4.76, "rms_fermi_velocity_1e5_m_per_s": 7.13, "resistivity_times_mean_free_path_1e-16_ohm_m2": 16.3, "lowest_plasma_frequency_eV": 4.08, "highest_plasma_frequency_eV": 5.27, "resistivity_times_mean_free_path_along_best_axis_1e-16_ohm_m2": 13.1, "resistivity_times_mean_free_path_along_worst_axis_1e-16_ohm_m2": 23.0}, "ground_state": {"method": "r²SCAN", "program": "dft", "energy_above_hull_meV_per_atom": 40, "magnetic_order": "none"}, "notes_on_the_results": {"notes": ["The plasma frequency is 5.27 eV along a, 4.85 along b and 4.08 along c, with a root mean square of 4.76. On their own k-mesh, these sums have 0.33 states per eV and atom at the Fermi level.", "The resistivity times λ is 13.1 × 10⁻¹⁶ Ω m² along a, 15.5 along b and 23.0 along c, with a harmonic mean of 16.3."]}, "run_times": {"this_property": ["r²SCAN single point with band energies, 3 runs (4 atoms, 588 k-points): from 10 s (bands at 164 k-points) to 17 s (bands at 320 k-points) on 4 vCPUs (AMD EPYC), summing to 39 s.", "BoltzTraP2, band interpolation and Boltzmann transport, 2 runs (4 atoms, 3 bands): 9 s (164 irreducible k-points) and 9 s (432 irreducible k-points) on 4 vCPUs (AMD EPYC).", "Together these used 3.8 vCPU-minutes."]}}